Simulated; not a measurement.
{"formula": "MgZnSe2", "space_group": "Pnma", "property": "large polarons", "method": {"name": "r²SCAN+rVV10, by Fröhlich's model and Feynman's solution of it, from the band masses, the Born charges and the vibrations at Γ, with the response to a field in r²SCAN", "program": "dft", "known_error": "In our tests on six simple semiconductors and halides, the electrons' coupling lay within 20% of the value that follows from measurements in five (listed by Devreese, arXiv:cond-mat/0004497) and was half of it in CuCl (whose measured phonon we took from memory), and holes, edges of d or f bands and compounds of Pb, Bi or Po weren't tested."}, "notes": ["Spin–orbit coupling is left out. Where an edge is made of the levels of Se, other than s levels, it can change that carrier's mass severalfold, and the other values change with the mass.", "Masses are in electron masses, at the polar phonons' energy from each band edge, and α is the Fröhlich coupling. The model leaves out short-range forces, which can trap a carrier whatever its α.", "The remaining notes are on the crystal's structure and ground state.", "The gap in r²SCAN+rVV10 is typically 20 to 30% too narrow, by our tests."], "caution": "The crystal's structure or ground state is in some doubt; see the notes after the results.", "values": {"electron_frohlich_coupling": 0.756, "electron_polaron_binding_meV": 26, "electron_polaron_mass_m_e": 0.25, "hole_frohlich_coupling": 1.66, "hole_polaron_binding_meV": 57, "hole_polaron_mass_m_e": 1.2, "mean_longitudinal_polar_phonon_meV": 33}, "structure": {"cell": {"a": 10.282, "b": 4.124, "c": 10.606}, "sites": [["Mg", "4c", 0.0415, 0.25, 0.1271], ["Zn", "4c", 0.116, 0.25, 0.5494], ["Se", "4c", 0.3486, 0.25, 0.535], ["Se", "4c", 0.475, 0.25, 0.1433]], "relaxed_in": "r²SCAN+rVV10", "starting_structure": "a calculated one from the Alexandria database"}, "ground_state": {"method": "r²SCAN+rVV10", "program": "dft", "energy_above_hull_meV_per_atom": 148, "magnetic_order": "none"}, "notes_on_the_results": {"notes": ["ε∞ is 4.46 and ε₀ is 6.91, and 1/ε∞ − 1/ε₀, as a mean over directions, is 0.0793. The longitudinal polar modes that screen most lie between 24 and 44 meV.", "Electrons, at Γ: the conductivity mass is 0.22, and α uses ⟨√m⟩² = 0.22. Summed over the polar modes, α is 0.76, and with a mean phonon of 34 meV the length √(ħ/2mω) is 22.9 Å. The polaron is bound by 25.6 meV, and its mass is 0.25.", "Holes, at Γ: the conductivity mass is 0.67, and α uses ⟨√m⟩² = 1.0. Summed over the polar modes, α is 1.66, and with a mean phonon of 34 meV the length √(ħ/2mω) is 10.4 Å. The polaron is bound by 57.4 meV, and its mass is 1.2. With the band's anisotropy, the coupling is taken to add to the polaron's mass as α = 2.79 would in a round band. By direction and band, the masses run from about 0.22 to 6.2 or more, so one mass stands for them only roughly.", "The remaining notes are on the crystal's structure and ground state.", "Another structure of this formula, one from Alexandria in space group Pna2_1, lies 124 meV per atom below the crystal."]}, "run_times": {"this_property": ["r²SCAN+rVV10 finite-difference Γ-point phonons with their ground state (16 atoms, 32 k-points): 86 s on 16 vCPUs (AMD EPYC).", "r²SCAN DFPT permittivity and Born charges with their ground state (16 atoms, 32 k-points, further k-points of its own for the field's response): 46 s on 16 vCPUs (AMD EPYC).", "r²SCAN+rVV10 single point with band energies (16 atoms, 24 k-points, bands at 56 k-points): 12 s on 16 vCPUs (AMD EPYC).", "Together these used 38 vCPU-minutes."]}}